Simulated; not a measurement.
{"formula": "BaZnSn", "space_group": "P6_3/mmc", "property": "relaxed structure and formation energy", "method": {"name": "r²SCAN", "program": "dft", "known_error": "On alloys and other crystals with few anions or none in our tests, it missed measured formation enthalpies by 0.05 eV per atom and volumes by 1.5% on average."}, "notes": ["A learned potential took the relaxation's first steps, and DFT finished it. No distortion of lower symmetry was looked for, except any that an order of spins or orbitals brings, so the crystal may be unstable against one.", "The values with spin–orbit coupling rest on a further run, with no atom moved. All the others leave it out.", "The hull is built from a list of measured and predicted phases of these elements, in the same method. Most of those were relaxed by a learned potential and then loosely by DFT, which in a few left the potential's cell as it was.", "The states at the Fermi level are averaged over about 0.1 eV.", "The formation energy is relative to bcc Ba, hcp Zn and grey Sn.", "r²SCAN puts grey tin, the reference for Sn, about 0.1 eV per atom too far below white tin, the metal (against the real difference in Mehl et al., arXiv:2010.07168). So a metal's formation energy can be about 0.1 eV too high for each Sn atom, as our fit to measured intermetallics also finds, with a wide scatter. That changes its energy above the hull only where elemental Sn is a competing phase."], "structure": {"cell": {"a": 4.692, "c": 9.976}, "sites": [["Ba", "2a", 0, 0, 0], ["Zn", "2c", "1/3", "2/3", 0.25], ["Sn", "2d", "1/3", "2/3", 0.75]], "relaxed_in": "r²SCAN", "before_relaxation": {"source": "a measured one from the Crystallography Open Database", "space_group": "P6_3/mmc", "cell": {"a": 4.699, "c": 9.843}, "sites": [["Ba", "2a", 0, 0, 0], ["Zn", "2c", "1/3", "2/3", 0.25], ["Sn", "2d", "1/3", "2/3", 0.75]]}}, "values": {"formation_energy_eV_per_atom": -0.636, "energy_above_hull_meV_per_atom": 0, "cohesive_energy_eV_per_atom": 2.89, "band_gap_eV": 0.0, "states_at_fermi_level_per_eV_per_atom": 0.16, "unenhanced_sommerfeld_coefficient_mJ_per_K2_per_mol_of_atoms": 0.38, "density_g_per_cm3": 5.61, "volume_Å3_per_atom": 31.69, "magnetic_order": "none", "formation_energy_with_spin_orbit_eV_per_atom": -0.637, "band_gap_with_spin_orbit_eV": 0.0, "states_at_fermi_level_with_spin_orbit_per_eV_per_atom": 0.16, "dimensions_of_bonding": 3, "is_polar": false, "nearest_neighbours_Å": {"Zn–Sn": 2.71, "Ba–Zn": 3.68}, "neighbours": {"Ba": "6 Zn at 3.68 Å and 6 Sn at 3.68 Å", "Zn": "3 Sn at 2.71 Å and 6 Ba at 3.68 Å", "Sn": "3 Zn at 2.71 Å and 6 Ba at 3.68 Å"}, "lowest_mixture_of_other_formulas": [{"formula": "BaSn", "space_group": "Cmcm", "share_of_atoms": 0.489, "formation_energy_eV_per_atom": -0.846, "structure_is_from": "the Materials Project"}, {"formula": "BaZn13", "space_group": "Fm-3c", "share_of_atoms": 0.311, "formation_energy_eV_per_atom": -0.216, "structure_is_from": "the Materials Project"}, {"formula": "Ba3Zn2Sn4", "space_group": "C2/m", "share_of_atoms": 0.2, "formation_energy_eV_per_atom": -0.663, "structure_is_from": "OQMD"}], "energy_above_that_mixture_meV_per_atom": -22}, "measured": ["Measured at an unlisted temperature: a = 4.699 Å and c = 9.843 Å (Merlo et al., Journal of the Less-Common Metals 171, 329, 1991; COD 1527804). The relaxed volume is 1.1% larger.", "Measured: volume 31.37 Å³/atom (diffraction)."], "notes_on_the_results": {"notes": ["Learned potentials relaxed some other structures of this formula and put them higher, and DFT didn't calculate them. The nearest is in space group C2/m, and is estimated to lie about 90 meV per atom higher.", "The relaxed crystal is itself among the listed phases, one from the Materials Project, and the Materials Project or the COD lists a sample in its space group.", "No lower state came from starting with parallel spins.", "It has no gap, as the valence and conduction bands overlap, by at least 0.57 eV.", "With spin–orbit coupling it has no gap, as the valence and conduction bands overlap by at least 0.70 eV. Without it there is none, as they overlap by at least 0.57 eV. The two overlaps come from different k-points, so a change in them needn't all be the coupling's."]}, "run_times": {"relaxation_and_ground_state": ["The learned potential PET-MAD, first guess at the structure, which DFT may not use (6 atoms): 12 s on 4 vCPUs (Intel Xeon).", "r²SCAN single point, 5 runs (6 atoms): from 4 s (605 k-points) to 14 s (256 k-points, spin-polarised, light settings) on 4 vCPUs, summing to 46 s.", "r²SCAN relaxation (6 atoms, 256 k-points, 4 steps): 21 s on 4 vCPUs (Intel Xeon 6975P-C).", "r²SCAN single point with band energies, 3 runs (6 atoms, 324 k-points): from 8 s (bands at 8 k-points) to 33 s (bands at 330 k-points) on 4 vCPUs, summing to 60 s.", "r²SCAN single point with density of states (6 atoms, 108 k-points, 864-point k-mesh for the density of states): 6 s on 4 vCPUs (Intel Xeon 6975P-C).", "r²SCAN+SOC single point with density of states (6 atoms, 108 k-points, 864-point k-mesh for the density of states): 77 s on 4 vCPUs (Intel Xeon 6975P-C).", "r²SCAN+SOC single point with band energies (6 atoms, 108 k-points, bands at 10 k-points): 27 s on 4 vCPUs (AMD EPYC).", "Together these used 17 vCPU-minutes."]}}